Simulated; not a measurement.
{"formula": "CsNbBr3Cl3", "space_group": "R3m", "property": "spin–orbit splittings at the band edges", "method": {"name": "r²SCAN with spin–orbit coupling", "program": "dft", "known_error": "In our tests on 11 semiconductors with no atom heavier than tellurium, r²SCAN's split-off energies were typically 5% under the measured ones (in Carrier and Wei, arXiv:cond-mat/0403409), while its gaps are usually too narrow, and its spin splittings have had only one test against measurement (Sakano et al., arXiv:1205.3005)."}, "notes": ["The bands, and so the gap, were made self-consistent with spin–orbit coupling, with no atom moved.", "Coordinates of k are in the reciprocal axes of the conventional cell.", "The remaining notes are on the crystal's structure and ground state.", "The gap of a halide in r²SCAN+rVV10 is typically 25 to 35% too narrow, by our tests."], "structure": {"cell": {"a": 7.293, "c": 18.195}, "sites": [["Cs", "3a", 0, 0, 0], ["Nb", "3a", 0, 0, 0.2491], ["Br", "9b", 0.1706, 0.8294, 0.8348], ["Cl", "9b", 0.1534, 0.8466, 0.3239]], "relaxed_in": "r²SCAN+rVV10", "starting_structure": "a calculated one, made by putting other elements into a structure from the Materials Project or the Crystallography Open Database and relaxing it with the learned potential PET-OMat"}, "values": {"r²SCAN_gap_without_the_coupling_eV": 1.78, "r²SCAN_gap_with_the_coupling_eV": 1.74, "valence_top_at": "Γ", "conduction_bottom_at": "zone-boundary point k = (0, 0.5, 1)", "valence_spin_splitting_meV": 0, "valence_spin_splitting_coefficient_α_eV_Å": "under 0.05", "conduction_spin_splitting_meV": 0, "conduction_spin_splitting_coefficient_α_eV_Å": "under 0.05"}, "ground_state": {"method": "r²SCAN+rVV10", "program": "dft", "energy_above_hull_meV_per_atom": 37, "magnetic_order": "none"}, "notes_on_the_results": {"notes": ["Without the coupling, the valence edge at Γ has three levels within 114 meV. With it, the second pair of levels there lies 25 meV lower than the first, and the third 247 meV lower. The closest fit to one threefold level has a split-off energy of 220 meV. That doesn't count as a value, since the fit misses one of the levels by 32 meV.", "Without the coupling, the conduction edge isn't a threefold level that lies clear of the other bands, so it gets no split-off energy.", "Spins at the valence edge: the band's two branches lie within 1 meV of each other. Near Γ they have no splitting that is linear in k, or one with a coefficient under 0.05 eV Å. The fit gives about 0.028, which is too small to be resolved here.", "Spins at the conduction edge: the band's two branches lie within 1 meV of each other. Near the zone-boundary point k = (0, 0.5, 1) they have no splitting that is linear in k, or one with a coefficient under 0.05 eV Å. The fit gives about 0.042, which is too small to be resolved here."]}, "run_times": {"this_property": ["r²SCAN single point, 2 runs (8 atoms): 8 s (50 k-points) and 12 s (5×5×5 k-mesh) on 4 vCPUs (Intel Xeon).", "r²SCAN single point with band energies, 2 runs (8 atoms, 50 k-points): 7 s (bands at 8 k-points) and 14 s (bands at 33 k-points) on 4 vCPUs.", "r²SCAN+SOC single point with band energies (8 atoms, 50 k-points, with a search for the band edges over many further k-points): 19 s on 16 vCPUs (AMD EPYC).", "Together these used 7.8 vCPU-minutes."]}}